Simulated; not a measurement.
{"formula": "ZnGa2S4", "space_group": "I-4", "property": "point defect", "of": {"defect": "Ga on Zn's site"}, "method": {"name": "HSE06 supercell at one k-point, with the atoms held where r²SCAN left them after a search in PBEsol, and corrected for its size", "program": "VASP 6.6.1, with our DFT code for the band gap and the permittivities, and pydefect 0.10.1 for the correction", "known_error": "This sort of defect wasn't checked systematically, but donors' levels deeper than 0.1 eV were 0.3 eV from measured ones on average, and anion vacancies' 0.5 eV."}, "notes": ["Charges from +1 to −3 were calculated, in a supercell of 56 atoms whose images lie 10.6 Å apart. There, at one mean-value k-point, away from Γ, VASP relaxed 19 defect structures with PBEsol, and then, with r²SCAN, the best at each charge that the defect held. A relaxation stops, often at its first step in the second functional, once it is predicted to gain under 4 meV more in the first or 8 meV in the second, and that gain is counted. One that runs out of steps may have up to 50 meV left. The size correction (after Kumagai and Oba) uses a static permittivity of 8.4 to 8.9 by axis.", "Only the nearest neighbours are listed, so longer bonds may be left out.", "The remaining notes are on the crystal's structure and ground state.", "The gap in r²SCAN is typically 20 to 30% too narrow, by our tests."], "caution": "Some of these results are doubtful; see the notes after them.", "structure": {"cell": {"a": 5.311, "c": 10.399}, "sites": [["Zn", "2a", 0, 0, 0], ["Ga", "2b", 0, 0, 0.5], ["Ga", "2c", 0, 0.5, 0.25], ["S", "8g", 0.241, 0.2503, 0.6301]], "relaxed_in": "r²SCAN", "starting_structure": "a calculated one from the Materials Project"}, "values": {"host_band_gap_eV": 3.54, "stable_charges": null, "transition_levels": [{"charges": "+1/-1", "above_valence_band_eV": null, "below_conduction_band_eV": null}]}, "ground_state": {"method": "r²SCAN", "program": "our DFT code", "energy_above_hull_meV_per_atom": 0, "magnetic_order": "none"}, "notes_on_the_results": {"notes": ["VASP then ran HSE06 on four of the defect's structures and on the perfect cell, with the atoms held. Those are the states that were stable in r²SCAN or might become so, and the hybrid hasn't tested any other charge. The valence-band top is the perfect cell's highest level, moved by r²SCAN's step from its k-point to the true top, and the gap of 3.5 eV is HSE06's by our DFT code.", "As the Fermi level rises through the gap, the defect's charge seems to go from +1 to −1. (+1/−1) isn't settled: at a charge of 0, the study in r²SCAN, with self-interaction taken out, traps its electron, and the hybrid binds it less than that study does, and by under 0.6 eV if at all, on a structure from that study. Whatever that state's energy, the charges +1 and −1 cross 3.21 eV above the valence-band top and 0.33 eV below the conduction-band bottom, so the donor level is at least that deep. The charge of −1 may not be stable at all, since the state at a charge of 0 may lie lower.", "Counting from the valence-band top, the study from r²SCAN's energies, in the same gap, has (+1/0) at 2.98 eV; (0/−1) unsettled at 3.33 eV. That study's energy at a charge of 0 isn't plain r²SCAN's, whose self-interaction tends to spread a carrier. The trapped electron's energy is taken from its orbital, as calculated in the same structure without that carrier. Not all of that study's levels are settled.", "At a charge of +1, it has 4 S at 2.30 Å, where Zn had 4 S at 2.34 Å. At a charge of −1, it has 4 S at 2.58 to 2.76 Å and 1 Ga at 3.14 Å, where Zn had 4 S at 2.34 Å, and lies 0.7 Å off the site.", "With self-interaction taken out, the study in r²SCAN traps an electron 0.57 eV from the conduction-band bottom, at a charge of 0. Methods can differ by half an eV or more on such a carrier, even on one structure.", "These further numbers aren't settled. A state at a charge of 0 isn't counted, since a carrier is bound less than in r²SCAN with its self-interaction taken out. If it is counted, then by HSE06's own states, at +1, 0 and −1, the metastable (+1/0) lies 0.23 eV below the conduction-band bottom.", "HSE06 often makes so wide a gap too narrow, by a few tenths of an eV or, in the widest, by over 2 eV, so levels may lie further from one edge or both than is given, and one just inside the true gap may be missed."]}, "run_times": {"this_property": ["Our DFT code, r²SCAN single point (7 atoms, 75 k-points): 6 s on 4 vCPUs (AMD EPYC).", "Our DFT code, HSE06 single point with band energies (7 atoms, 75 k-points, bands at 3 k-points): 35 s on 16 vCPUs (AMD EPYC).", "Our DFT code, r²SCAN single point with band energies (7 atoms, 128 k-points, bands at 4 k-points): 7 s on 4 vCPUs (AMD EPYC).", "Our DFT code, r²SCAN DFPT Γ-point phonons, permittivity and Born charges with their ground state (7 atoms, 5×5×5 k-mesh, further k-points of its own for the field's response): 15 s on 16 vCPUs (AMD EPYC).", "pydefect, finite-size charge corrections, 27 runs: 2 to 4 s each on 4 vCPUs, summing to 79 s.", "Its runs, timed or not, include those on the perfect crystal, and the semilocal search for the defect's structures."]}}